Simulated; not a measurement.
{"formula": "Co3NiP2", "space_group": "Pmc2_1", "property": "relaxed structure and formation energy", "method": {"name": "r²SCAN", "program": "dft", "known_error": "On magnetic metals in our tests, it missed measured formation enthalpies by 0.08 eV per atom and volumes by 2% on average. Its competing phases and elements may have used any of our builds. Put on one zero, their energies agreed within 0.13 meV per atom in nine of ten, but about one magnetic run in fifty ended in another state."}, "notes": ["A learned potential took the relaxation's first steps, and DFT finished it. No distortion of lower symmetry was looked for, except any that an order of spins or orbitals brings, so the crystal may be unstable against one.", "The hull is built from a list of measured and predicted phases of these elements, in the same method. Most of those were relaxed by a learned potential and then loosely by DFT, which in a few left the potential's cell as it was.", "In our tests the cohesive energies of 22 transition metals missed by 0.4 eV per atom on average, and a compound carries its elements' errors in proportion.", "The states at the Fermi level are averaged over about 0.1 eV.", "A label such as Co1 counts that element's sites, in the structure's order.", "Our list of phases has no other structure of this formula, so none was compared.", "r²SCAN puts the magnetic metals Cr, Fe and Co too low in energy beside many of their compounds, so one that has been made can seem unstable, most of all where that element is among its competing phases. In our tests, the formation energies of CoSb, Co₂P, Zr₂Co, HfCo₂, FeGe, FeSi and Cr₃Si lay about 0.1 to 0.2 eV per atom above measured ones, but those of Pt's alloys with Cr or Fe (CrPt₃, FePt, FePt₃ and Fe₃Pt) lay about as far below.", "r²SCAN can give a metal moments that are too large, or that the real one lacks, and can choose the wrong order."], "structure": {"cell": {"a": 3.436, "b": 6.49, "c": 5.7}, "sites": [["Co", "2a", 0, 0.085, 0], ["Co", "2a", 0, 0.3177, 0.3918], ["Co", "2b", 0.5, 0.1841, 0.6769], ["Ni", "2b", 0.5, 0.4084, 0.0659], ["P", "2a", 0, 0.3729, 0.7743], ["P", "2b", 0.5, 0.1258, 0.2971]], "relaxed_in": "r²SCAN", "before_relaxation": {"source": "a guess, made by putting other elements into another crystal's structure, and relaxing or resizing it with learned potentials", "space_group": "Pmc2_1", "cell": {"a": 3.437, "b": 6.463, "c": 5.674}, "sites": [["Co", "2a", 0, 0.0815, 0], ["Co", "2a", 0, 0.3175, 0.4006], ["Co", "2b", 0.5, 0.1852, 0.6826], ["Ni", "2b", 0.5, 0.4088, 0.0782], ["P", "2a", 0, 0.3707, 0.7844], ["P", "2b", 0.5, 0.124, 0.3038]]}}, "values": {"formation_energy_eV_per_atom": -0.448, "energy_above_hull_meV_per_atom": 34, "cohesive_energy_eV_per_atom": 4.72, "band_gap_eV": 0.0, "states_at_fermi_level_per_eV_per_atom": 0.34, "unenhanced_sommerfeld_coefficient_mJ_per_K2_per_mol_of_atoms": 0.81, "density_g_per_cm3": 7.77, "volume_Å3_per_atom": 10.59, "magnetic_order": "antiferromagnetic", "kind_of_order_is_decided_in_this_method": true, "net_moment_μB_per_formula_unit": 0.0, "dimensions_of_bonding": 3, "is_polar": true, "nearest_neighbours_Å": {"Co–P": 2.12, "Ni–P": 2.26}, "neighbours": {"Co1": "5 P (1 at 2.27, 2 at 2.43 and 2 at 2.48 Å), 6 Co at 2.60 to 2.70 Å and 2 Ni at 2.74 Å", "Co2": "4 P (1 at 2.12, 2 at 2.19 and 1 at 2.21 Å), 4 Co (2 at 2.52, 1 at 2.69 and 1 at 2.70 Å) and 4 Ni (2 at 2.60 and 2 at 2.66 Å) [CoP₄ tetrahedron, angles 99 to 117°]", "Co3": "4 P (1 at 2.12, 2 at 2.18 and 1 at 2.20 Å), 6 Co (2 at 2.52, 2 at 2.60 and 2 at 2.65 Å) and 2 Ni at 2.65 and 2.72 Å [CoP₄ tetrahedron, angles 99 to 117°]", "Ni": "5 P (1 at 2.26, 2 at 2.40 and 2 at 2.53 Å) and 8 Co at 2.60 to 2.74 Å", "P1": "5 Co at 2.12 to 2.27 Å and 4 Ni (2 at 2.40 and 2 at 2.53 Å)", "P2": "8 Co at 2.12 to 2.48 Å and 1 Ni at 2.26 Å"}, "shortest_distances_of_other_pairs_Å": {"Ni–Ni": 3.09}, "lowest_mixture_of_other_formulas": [{"formula": "Co2P", "space_group": "Fm-3m", "share_of_atoms": 0.5, "formation_energy_eV_per_atom": -0.455, "structure_is_by_analogy": true}, {"formula": "CoNiP", "space_group": "P-62m", "share_of_atoms": 0.5, "formation_energy_eV_per_atom": -0.51, "structure_is_from": "the Materials Project"}], "energy_above_that_mixture_meV_per_atom": 34}, "notes_on_the_results": {"notes": ["Through its 5 P, Co1 shares edges with 10 Co and 2 Ni, and corners with 12 Co (Co–P–Co 115 to 142°) and 4 Ni. Through its 4 P, Co2 shares edges with 4 Co and 4 Ni, and corners with 14 Co (Co–P–Co 103 to 142°) and 2 Ni. Through its 4 P, Co3 shares edges with 6 Co and 2 Ni, and corners with 10 Co (Co–P–Co 104 to 135°) and 6 Ni. Through its 5 P, Ni shares edges with 8 Co and 4 Ni, and corners with 12 Co and 4 Ni (Ni–P–Ni 139°).", "The formation energy is relative to ferromagnetic fcc Co (lower in r²SCAN than its usual form), ferromagnetic fcc Ni and black P (measured enthalpies usually start from red P or else from white P, which lies higher).", "The Co₂P in the mixture lies 50 meV per atom below a measured form, which is in space group Pnma (COD 9009202).", "The relaxed crystal is itself among the listed phases, one built by analogy with a form of Fe₃NiP₂."]}, "run_times": {"relaxation_and_ground_state": ["The learned potential PET-OMat, first guess at the structure, which DFT may not use (12 atoms): 8 s on 4 vCPUs (AMD EPYC).", "r²SCAN single point, 6 runs (12 atoms): from 18 s (240 k-points, light settings) to 32 s (256 k-points, spin-polarised, light settings) on 4 vCPUs (AMD EPYC), summing to 2.5 min.", "r²SCAN single point, 13 runs (spin-polarised): from 15 s (12 atoms, 240 k-points, light settings) to 65 s (24 atoms, 360 k-points) on 16 vCPUs (AMD EPYC), summing to 7.0 min.", "r²SCAN relaxation, 2 runs (spin-polarised): 31 s (12 atoms, 320 k-points, 6 steps) and 58 s (24 atoms, 160 k-points, 5 steps) on 16 vCPUs (AMD EPYC).", "r²SCAN single point with band energies (24 atoms, 360 k-points, bands at 166 k-points, spin-polarised): 1.9 min on 16 vCPUs (AMD EPYC).", "Together these used 2.9 vCPU-hours."]}}